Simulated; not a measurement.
{"formula": "Tm2Ru2O7", "space_group": "Fd-3m", "property": "phonon spectrum", "method": {"name": "harmonic phonons by finite displacements in r²SCAN", "program": "Our DFT code for the forces and phonopy 4.13 for the interpolation, with our own scripts for the force constants and sums", "known_error": "In our tests of r²SCAN on magnetic insulators, mostly with a U, the highest optical frequency at Γ, without any longitudinal shift, was typically 1% from the measured one and at worst 35% (17 crystals), and the entropy, which lacks the spins' part, up to 22% too low (4)."}, "notes": ["The force constants are from frozen waves at 4 distinct wavevectors, on a superlattice that is at least 14 Å across.", "Its magnetic state has less symmetry than its space group, as has any distortion that comes with it, which can split modes, and where it makes two kinds of one named point, the softer is listed.", "The sums over the modes are given whether or not the crystal survives to each temperature, and leave out anharmonicity, thermal expansion and the spins' part.", "The sums also lack the part of the 4f electrons that are held in the core.", "An instability between the calculated wavevectors could be missed, as could a weak one to a uniform strain.", "The Debye temperature is that of a Debye spectrum with the same mean frequency, and can lie far from the usual one, which rests on the sound waves.", "The dispersion's lines are in the reciprocal axes of the conventional cell, and run from Γ up to the wave that doubles the primitive cell. A point with * is interpolated, which is least sure for the lowest branches, and can make a real mode imaginary. The moments make some equivalent directions unlike. Each line is only one of those, and its indices don't say which. Without the LO–TO splitting, its longitudinal modes may be too low at ζ = 0, and any interpolated point is less sure.", "Our tests of these vibrations against measurement had no crystal with a partly filled 4f shell in the core.", "The remaining notes are on the crystal's structure and ground state.", "Tm is calculated as trivalent, with its 4f electrons held in the core, so their moment and levels are left out. Its PAW file is pslibrary's, regenerated with an added f projector that was set by agreement with VASP.", "Tm's empty 4f level may really lie below the conduction band, and narrow the gap.", "r²SCAN can choose the wrong magnetic order, or give one to a crystal that really has none."], "caution": "Some of these results are doubtful; see the notes after them.", "structure": {"origin_choice": 2, "cell": {"a": 10.048}, "sites": [["Tm", "16c", 0, 0, 0], ["Ru", "16d", 0.5, 0.5, 0.5], ["O", "8a", 0.125, 0.125, 0.125], ["O", "48f", 0.4109, 0.125, 0.125]], "relaxed_in": "r²SCAN", "starting_structure": "a calculated one from the Materials Project"}, "values": {"has_imaginary_modes": false, "highest_frequency_cm-1": 736, "optical_frequencies_at_gamma_cm-1": [64, 64, 65, 88, 89, 110, 112, 112, 138, 139, 139, 184, 189, 189, 220, 222, 232, 241, 241, 243, 255, 255, 260, 292, 301, 303, 303, 323, 333, 333, 336, 344, 344, 373, 384, 395, 399, 399, 424, 428, 428, 436, 481, 487, 494, 494, 496, 518, 562, 572, 574, 574, 578, 578, 592, 592, 599, 644, 650, 650, 717, 717, 719], "frequencies_at_zone_boundary_cm-1": {"L": [65, 67, 68, 78, 79, 94, 96, 115, 129, 130, 133, 134, 155, 174, 184, 185, 189, 190, 193, 209, 217, 221, 234, 245, 246, 268, 283, 301, 305, 309, 315, 326, 330, 331, 358, 360, 367, 368, 405, 415, 421, 427, 433, 434, 453, 458, 469, 473, 474, 489, 538, 546, 562, 579, 582, 585, 588, 607, 611, 627, 630, 646, 650, 718, 724, 725], "X": [69, 70, 83, 83, 87, 87, 108, 112, 115, 115, 144, 150, 176, 176, 188, 188, 189, 195, 195, 195, 199, 199, 205, 211, 275, 275, 283, 283, 308, 309, 309, 320, 335, 337, 361, 374, 376, 391, 393, 393, 433, 435, 435, 438, 438, 445, 470, 470, 470, 485, 530, 558, 572, 580, 580, 580, 599, 604, 604, 618, 636, 651, 685, 685, 726, 736]}, "dispersion_cm-1": {"(ζ, 0, 0)": {"ζ = 0": [0, 0, 0, 64, 64, 65, 88, 89, 110, 112, 112, 138, 139, 139, 184, 189, 189, 220, 222, 232, 241, 241, 243, 255, 255, 260, 292, 301, 303, 303, 323, 333, 333, 336, 344, 344, 373, 384, 395, 399, 399, 424, 428, 428, 436, 481, 487, 494, 494, 496, 518, 562, 572, 574, 574, 578, 578, 592, 592, 599, 644, 650, 650, 717, 717, 719], "ζ = 1/2*": [48, 49, 69, 70, 72, 87, 90, 101, 120, 122, 137, 138, 144, 157, 172, 174, 189, 211, 218, 219, 221, 222, 236, 240, 254, 273, 282, 295, 305, 309, 320, 322, 327, 331, 351, 355, 376, 391, 393, 398, 421, 425, 431, 432, 445, 464, 474, 479, 486, 488, 539, 545, 553, 573, 578, 585, 590, 598, 610, 619, 632, 639, 645, 710, 723, 727], "ζ = 1": [71, 71, 81, 83, 86, 86, 108, 110, 115, 116, 145, 147, 176, 176, 189, 191, 191, 194, 199, 199, 201, 202, 203, 208, 272, 273, 288, 288, 298, 298, 306, 311, 331, 334, 365, 369, 379, 383, 392, 408, 423, 429, 436, 438, 440, 441, 471, 473, 473, 479, 523, 539, 571, 577, 586, 587, 589, 599, 614, 614, 635, 642, 678, 684, 729, 734]}, "(ζ, ζ, 0)": {"ζ = 0": [0, 0, 0, 64, 64, 65, 88, 89, 110, 112, 112, 138, 139, 139, 184, 189, 189, 220, 222, 232, 241, 241, 243, 255, 255, 260, 292, 301, 303, 303, 323, 333, 333, 336, 344, 344, 373, 384, 395, 399, 399, 424, 428, 428, 436, 481, 487, 494, 494, 496, 518, 562, 572, 574, 574, 578, 578, 592, 592, 599, 644, 650, 650, 717, 717, 719], "ζ = 1/2*": [62, 65, 68, 73, 81, 88, 99, 109, 126, 129, 134, 145, 149, 168, 172, 172, 186, 201, 211, 212, 214, 221, 234, 242, 245, 276, 281, 290, 297, 312, 316, 316, 332, 334, 356, 363, 366, 386, 393, 417, 418, 424, 429, 434, 452, 460, 463, 476, 480, 484, 535, 551, 559, 578, 580, 581, 591, 606, 608, 612, 633, 645, 651, 713, 721, 728], "ζ = 1": [69, 70, 83, 83, 87, 87, 108, 112, 115, 115, 144, 150, 176, 176, 188, 188, 189, 195, 195, 195, 199, 199, 205, 211, 275, 275, 283, 283, 308, 309, 309, 320, 335, 337, 361, 374, 376, 391, 393, 393, 433, 435, 435, 438, 438, 445, 470, 470, 470, 485, 530, 558, 572, 580, 580, 580, 599, 604, 604, 618, 636, 651, 685, 685, 726, 736]}, "(ζ, ζ, ζ)": {"ζ = 0": [0, 0, 0, 64, 64, 65, 88, 89, 110, 112, 112, 138, 139, 139, 184, 189, 189, 220, 222, 232, 241, 241, 243, 255, 255, 260, 292, 301, 303, 303, 323, 333, 333, 336, 344, 344, 373, 384, 395, 399, 399, 424, 428, 428, 436, 481, 487, 494, 494, 496, 518, 562, 572, 574, 574, 578, 578, 592, 592, 599, 644, 650, 650, 717, 717, 719], "ζ = 1/4*": [45, 46, 65, 71, 72, 83, 92, 93, 118, 120, 136, 136, 139, 156, 179, 181, 183, 212, 214, 223, 227, 228, 243, 249, 251, 269, 281, 301, 305, 309, 321, 325, 330, 336, 349, 353, 369, 375, 405, 415, 416, 419, 426, 430, 449, 467, 478, 483, 486, 493, 535, 550, 555, 575, 580, 584, 586, 600, 604, 615, 638, 640, 649, 718, 721, 723], "ζ = 1/2": [65, 67, 68, 78, 79, 94, 96, 115, 129, 130, 133, 134, 155, 174, 184, 185, 189, 190, 193, 209, 217, 221, 234, 245, 246, 268, 283, 301, 305, 309, 315, 326, 330, 331, 358, 360, 367, 368, 405, 415, 421, 427, 433, 434, 453, 458, 469, 473, 474, 489, 538, 546, 562, 579, 582, 585, 588, 607, 611, 627, 630, 646, 650, 718, 724, 725]}}, "density_of_states": {"bin_width_cm-1": 40, "percent_of_modes": [0, 7, 6, 7, 8, 8, 4, 8, 6, 6, 8, 7, 2, 3, 7, 6, 3, 2, 3]}, "mean_frequency_cm-1": 353, "mean_frequency_by_element_cm-1": {"Tm": 120, "Ru": 250, "O": 448}, "debye_temperature_of_the_mean_frequency_K": 677, "widest_gap_cm-1": 22, "branch_groups": [{"branches": 50, "range_cm-1": [0, 496], "kinetic_energy_percent": {"O": 53, "Tm": 24, "Ru": 23}}, {"branches": 16, "range_cm-1": [518, 736], "kinetic_energy_percent": {"O": 96}}], "zero_point_energy_meV_per_atom": 65.6, "vibrational_free_energy_meV_per_atom": {"50 K": 65, "100 K": 64, "200 K": 54, "298 K": 38, "600 K": -50, "1000 K": -222}, "vibrational_entropy_J_per_K_mol_atoms": {"50 K": 1.5, "100 K": 5.1, "200 K": 12.9, "298 K": 19.8, "600 K": 34.8, "1000 K": 47.0}, "isochoric_heat_capacity_J_per_K_mol_atoms": {"50 K": 3.1, "100 K": 7.8, "200 K": 15.2, "298 K": 19.2, "600 K": 23.2, "1000 K": 24.3}, "isochoric_specific_heat_at_298_K_J_per_g_K": 0.323, "mean_on_site_force_constant_N_per_m": {"Tm": 191, "Ru": 463, "O": 212}, "rms_displacement_along_one_axis_at_298_K_Å": {"Tm": 0.072, "Ru": 0.051, "O": 0.071}, "rms_displacement_along_one_axis_at_0_K_Å": {"Tm": 0.032, "Ru": 0.029, "O": 0.053}}, "ground_state": {"method": "r²SCAN", "program": "our DFT code", "energy_above_hull_meV_per_atom": 0, "magnetic_order_without_4f_moments": "antiferromagnetic", "kind_of_order_is_decided_in_this_method": false}, "notes_on_the_results": {"notes": ["With so small a gap the electrons are smeared by 0.15 eV, as a metal's are, which can put some of them across it.", "The band gap in r²SCAN is too small for Born charges, so the LO–TO splitting is left out near Γ, and the top of each band of modes may be too low. So may the highest frequency, and any gap between the bands may be too wide or not be real.", "The zone's boundary is listed only where a wave doubles the cell. The softest mode there has 99% of its kinetic energy on Tm, and moves the atoms mostly across the wavevector. Tm moves furthest.", "The forces are those of its calculated antiferromagnetic order at 0 K.", "The remaining notes are on the crystal's structure and ground state.", "The magnetic order is undecided, since the states that were compared may fill their orbitals differently.", "In its magnetic order, a distortion shifts atoms by up to 0.02 Å, which is averaged out in the structure that is given.", "Without a U, the gap in r²SCAN of a compound with moments on an open d shell can be several times too narrow.", "The ground state leaves out spin–orbit coupling, which is strong on Ru, and can change or remove the moments, and with them the order and any gap."]}, "run_times": {"this_property": ["Our DFT code, r²SCAN single point, 82 runs (spin-polarised): from 59 s (44 atoms, 108 k-points) to 4.5 min (88 atoms, 54 k-points) on 16 vCPUs, summing to 4.1 h.", "phonopy, phonon spectrum and thermal properties from given force constants (22 atoms): 3 s on 4 vCPUs (Intel Xeon).", "phonopy, phonon density of states from given force constants (22 atoms): 2 s on 4 vCPUs (Intel Xeon).", "phonopy, phonon dispersion from given force constants (22 atoms): 1 s on 4 vCPUs (Intel Xeon).", "Together these used 65 vCPU-hours."]}}